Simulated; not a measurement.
{"material": "amorphous SiO₂/largely crystalline HfO₂ with an oxide layer of 50% Ba and 50% Sr", "family": "dipole layers between amorphous silica and largely crystalline hafnia", "design": {"dopant": "Ba", "codopant": "Sr", "share": 50}, "added_cations_1e14_per_cm2": {"Ba": 3.63, "Sr": 3.63}, "method": "Learned potentials made this structure. NEP89 quenched the two films, and PET-MAD relaxed them, and then, with every mass set to 25 u, melted the middle of the stack at 5000 K, held it at 3200 K for 4.5 ps, cooled it to 1400 K in 9 ps and then to 100 K, and relaxed it. r²SCAN at 500 eV (PAW, Γ point, dipole correction) then relaxed it for up to 12 steps, towards 0.12 eV/Å. Atoms tagged 0 stayed where the potentials put them, and those tagged 2 moved as one body. The undoped stacks' and crystalline oxides' values were calculated beforehand in the DFT code, with the same PAW files. A threshold shift is the vacuum step of a blank, which is the same stack with a layer of HfO₂, less this stack's.", "check_against_measurements": "This method missed its check: for six elements, differences between mean shifts were 0.32 V off, where 0.25 was allowed and predicting no change gives 0.44. That supports a large change's direction, and not its size. The other quantities are unchecked. No measured shift was compared for Ba. Measured with Sr alone, in other stacks: the most negative of five caps of unknown dose (Kirsch et al., Applied Physics Letters, 2008), whose shifts were 0.25 to 0.6 V in size (Sivasubramani et al., VLSI Symposium 2007).", "limits": "There is no silicon channel, gate metal or fixed charge, and the layer was put at the interface by hand. The potentials have no explicit long-range electrostatics. PET-MAD's energies favour large dipoles more than r²SCAN's do, so it probably exaggerates differences between layers. The slab's free faces can set its gap. The melt's height is fixed by an assumed volume for each oxide, which the added thickness mostly repeats.", "note": "This is one small glass. Its step scatters from glass to glass by 0.6 to 1.2 V, depending on the layer, so only the mean of many is a prediction. A state's shares are as the DFT code divides it among the atoms, and another division would give other shares.", "zero_of_the_shifts": "The blank only adds HfO₂ to HfO₂, which should shift nothing, yet its vacuum step lies 0.26 ± 0.05 V from that of the stack with no layer, for an unknown cause. So the zero of these shifts is unsure by about that much, and those from the blank were mostly more negative than the measured ones.", "threshold_shift_of_all_cells_V": {"mean": -1.174, "standard_error": 0.09, "cells": 127, "mean_from_the_stack_with_no_layer": -0.912}, "r2SCAN": {"vacuum_step_hafnia_less_silica_eV": -0.201, "slab_gap_eV": 4.078, "highest_filled_state_shares": {"Si": 0.0, "O": 0.96, "Hf": 0.04, "Ba": 0.0, "Sr": 0.0}, "lowest_empty_state_shares": {"Si": 0.0, "O": 0.42, "Hf": 0.57, "Ba": 0.0, "Sr": 0.0}, "threshold_shift_V": -2.104, "largest_force_left_eV_per_angstrom": 0.112, "dopants": {"Ba": {"effective_coordination_number": 6.42, "oxygen_bond_angstrom": 2.762, "share_of_its_oxygens_on_Si": 0.62, "share_of_its_oxygens_on_Hf": 0.48}, "Sr": {"effective_coordination_number": 5.48, "oxygen_bond_angstrom": 2.536, "share_of_its_oxygens_on_Si": 0.81, "share_of_its_oxygens_on_Hf": 0.38}}, "Si_O_Si_bridges": 40, "oxygens_on_one_Si": 16, "O_O_bonds": 0}, "structure_from_the_learned_potentials": {"cell_angstrom": [10.5, 10.5, 30.0], "elements": "Si O Si Si Si O O Si O O Si O O O O O Si O Si O O O O Si O Si Si O O O O Si O O O Si Si Si O O O Si Si Si Si O Si O O O O O O Si O O Si O O O O O O O O O Si O O Si O O Hf Hf O O O O Hf O Hf O O O O O O O Hf O O O O Hf Hf O O O Hf Hf O O Hf Hf O O O Hf O O O O O O O Hf Hf O Hf O O O O O O O O Hf O Hf O Hf Hf O O Hf O Hf O Hf O Hf Hf O Ba O Ba O Ba Sr O Sr O Sr O Sr O O Ba O", "tags": "0001010000011000011101010110001101000011101101101010110000110100111010112122212111221112112122221221222122112211222122111122111212112112212211111111111111111111", "positions_angstrom": [[4.517, 4.554, 6.478], [3.075, 4.313, 7.171], [4.161, 9.939, 6.495], [7.53, 10.329, 12.616], [8.043, 7.101, 6.56], [4.131, 0.452, 10.563], [4.951, 3.144, 5.821], [3.866, 0.668, 8.976], [1.1, 3.578, 8.838], [8.564, 9.489, 8.926], [5.426, 1.963, 6.838], [9.662, 7.641, 10.632], [5.385, 7.237, 14.786], [9.339, 2.092, 8.566], [1.422, 2.11, 6.73], [8.844, 5.83, 5.964], [1.598, 0.598, 7.311], [4.606, 8.346, 11.325], [8.037, 2.485, 13.968], [8.714, 9.917, 11.606], [9.036, 8.365, 6.622], [1.807, 3.65, 14.474], [6.899, 2.22, 7.404], [6.711, 7.435, 13.92], [2.257, 0.732, 8.79], [5.879, 7.392, 11.07], [8.604, 8.755, 10.386], [7.51, 6.721, 8.058], [4.508, 1.939, 8.192], [8.569, 0.456, 6.669], [3.794, 2.709, 13.024], [2.199, 10.264, 14.223], [5.689, 4.797, 7.585], [1.293, 3.042, 12.004], [2.621, 10.382, 6.276], [6.006, 6.187, 8.357], [9.541, 4.578, 6.68], [8.461, 1.982, 7.185], [1.119, 9.091, 14.326], [5.671, 6.154, 9.959], [8.124, 6.908, 14.464], [9.264, 9.726, 7.459], [2.22, 2.604, 13.283], [1.368, 5.219, 14.31], [1.624, 3.633, 7.285], [6.567, 5.48, 17.043], [7.138, 6.879, 17.642], [5.227, 0.574, 6.023], [2.135, 9.193, 11.036], [0.638, 4.596, 6.42], [1.604, 1.174, 13.717], [5.017, 7.252, 7.636], [6.302, 6.658, 12.464], [3.56, 9.602, 11.497], [9.304, 4.631, 8.313], [4.519, 5.859, 5.487], [5.155, 7.275, 6.01], [0.322, 10.137, 7.504], [7.037, 9.072, 13.588], [8.198, 2.887, 15.53], [6.736, 7.377, 5.626], [0.759, 5.705, 15.713], [4.384, 8.617, 5.588], [4.37, 9.854, 8.134], [2.556, 6.148, 13.785], [9.702, 3.792, 10.74], [10.376, 3.791, 12.22], [8.979, 3.137, 6.163], [3.497, 9.97, 13.154], [10.008, 3.449, 9.198], [6.618, 3.073, 13.515], [0.218, 5.189, 13.025], [3.781, 2.85, 22.993], [2.121, 8.278, 19.887], [9.024, 1.44, 22.508], [3.783, 1.478, 24.467], [2.033, 3.968, 22.691], [4.631, 4.892, 19.462], [0.282, 2.854, 22.988], [6.564, 0.195, 19.91], [3.154, 0.38, 17.793], [3.715, 2.435, 20.843], [5.529, 1.44, 22.507], [3.778, 6.738, 24.438], [0.324, 2.763, 20.827], [0.262, 7.9, 20.753], [7.613, 8.374, 20.909], [2.036, 9.225, 22.679], [5.598, 1.944, 20.124], [6.708, 2.836, 18.452], [7.281, 4.299, 24.512], [2.328, 6.883, 18.627], [3.778, 4.296, 24.513], [0.284, 8.108, 22.959], [5.529, 5.446, 24.077], [9.03, 3.965, 22.696], [9.359, 3.618, 18.033], [3.787, 9.534, 24.497], [9.034, 0.184, 24.085], [9.011, 6.818, 20.217], [5.529, 3.966, 22.701], [0.283, 4.299, 24.506], [7.284, 8.105, 22.963], [1.889, 1.392, 20.491], [0.28, 6.738, 24.431], [5.527, 6.693, 22.485], [0.262, 0.022, 20.472], [9.045, 3.484, 20.033], [5.538, 9.223, 22.682], [2.033, 6.698, 22.481], [6.937, 0.502, 16.853], [3.922, 4.476, 16.425], [7.278, 1.48, 24.469], [0.285, 9.536, 24.497], [0.283, 1.479, 24.458], [8.61, 10.245, 20.652], [3.785, 8.106, 22.961], [7.278, 6.739, 24.44], [6.5, 9.58, 18.126], [7.328, 5.634, 20.442], [8.157, 0.817, 13.837], [6.065, 7.468, 18.755], [9.025, 6.695, 22.482], [7.288, 9.535, 24.502], [1.487, 1.578, 18.452], [3.013, 10.321, 19.818], [8.849, 9.376, 18.872], [2.033, 5.446, 24.07], [7.268, 8.242, 16.757], [7.278, 2.852, 22.994], [7.237, 2.824, 20.924], [5.211, 4.086, 17.783], [9.031, 5.446, 24.072], [1.551, 9.357, 17.971], [8.957, 1.409, 19.293], [5.536, 0.184, 24.086], [2.037, 1.442, 22.506], [8.279, 1.976, 17.35], [9.033, 9.223, 22.68], [2.037, 0.184, 24.083], [9.703, 0.65, 16.691], [0.011, 0.054, 18.371], [5.482, 6.418, 20.398], [4.618, 9.553, 17.605], [5.309, 0.794, 14.668], [8.643, 6.608, 18.18], [3.078, 7.569, 16.15], [3.891, 7.788, 20.814], [1.516, 4.548, 18.258], [9.11, 9.21, 15.267], [9.3, 3.059, 13.155], [4.689, 4.928, 14.171], [2.936, 0.064, 15.682], [0.885, 7.644, 12.174], [7.033, 8.326, 10.516], [8.944, 5.187, 15.959], [4.352, 1.995, 18.25], [10.075, 5.181, 20.123], [5.627, 2.735, 11.136], [6.274, 0.598, 12.076]]}, "structure_after_r2SCAN": {"cell_angstrom": [10.5, 10.5, 30.0], "elements": "Si O Si Si Si O O Si O O Si O O O O O Si O Si O O O O Si O Si Si O O O O Si O O O Si Si Si O O O Si Si Si Si O Si O O O O O O Si O O Si O O O O O O O O O Si O O Si O O Hf Hf O O O O Hf O Hf O O O O O O O Hf O O O O Hf Hf O O O Hf Hf O O Hf Hf O O O Hf O O O O O O O Hf Hf O Hf O O O O O O O O Hf O Hf O Hf Hf O O Hf O Hf O Hf O Hf Hf O Ba O Ba O Ba Sr O Sr O Sr O Sr O O Ba O", "tags": "0001010000011000011101010110001101000011101101101010110000110100111010112122212111221112112122221221222122112211222122111122111212112112212211111111111111111111", "positions_angstrom": [[4.517, 4.554, 6.478], [3.075, 4.313, 7.171], [4.161, 9.939, 6.495], [7.859, 10.179, 12.467], [8.043, 7.101, 6.56], [4.279, 0.461, 10.519], [4.951, 3.144, 5.821], [3.866, 0.668, 8.976], [1.1, 3.578, 8.838], [8.564, 9.489, 8.926], [5.426, 1.963, 6.838], [10.01, 7.534, 10.224], [5.83, 7.076, 14.787], [9.339, 2.092, 8.566], [1.422, 2.11, 6.73], [8.844, 5.83, 5.964], [1.598, 0.598, 7.311], [4.881, 8.356, 11.202], [8.409, 2.409, 13.75], [9.089, 9.601, 11.581], [9.036, 8.365, 6.622], [2.244, 3.638, 14.19], [6.899, 2.22, 7.404], [7.073, 7.348, 13.834], [2.257, 0.732, 8.79], [6.075, 7.305, 11.044], [8.856, 8.578, 10.259], [7.51, 6.721, 8.058], [4.508, 1.939, 8.192], [8.569, 0.456, 6.669], [4.161, 2.648, 12.703], [2.557, 10.264, 14.079], [5.689, 4.797, 7.585], [1.594, 3.004, 11.764], [2.621, 10.382, 6.276], [6.006, 6.187, 8.357], [9.541, 4.578, 6.68], [8.461, 1.982, 7.185], [1.478, 9.09, 14.183], [5.726, 6.093, 9.951], [8.554, 6.828, 14.149], [9.264, 9.726, 7.459], [2.594, 2.564, 13.004], [1.828, 5.213, 14.043], [1.624, 3.633, 7.285], [7.166, 5.31, 16.791], [7.73, 6.708, 17.391], [5.227, 0.574, 6.023], [2.383, 9.172, 10.981], [0.638, 4.596, 6.42], [1.981, 1.151, 13.487], [5.017, 7.252, 7.636], [6.486, 6.572, 12.424], [3.817, 9.568, 11.428], [9.304, 4.631, 8.313], [4.519, 5.859, 5.487], [5.155, 7.275, 6.01], [0.322, 10.137, 7.504], [7.302, 9.006, 13.506], [8.343, 2.77, 15.33], [6.736, 7.377, 5.626], [1.254, 5.682, 15.462], [4.384, 8.617, 5.588], [4.37, 9.854, 8.134], [3.012, 6.123, 13.496], [9.781, 3.722, 10.766], [10.709, 3.755, 12.118], [8.979, 3.137, 6.163], [3.867, 9.928, 13.058], [10.008, 3.449, 9.198], [7.083, 3.014, 13.102], [0.611, 5.189, 12.818], [4.401, 2.637, 22.706], [2.709, 8.128, 19.618], [9.644, 1.226, 22.221], [4.403, 1.265, 24.18], [2.653, 3.755, 22.404], [5.204, 4.757, 19.121], [0.902, 2.64, 22.701], [7.177, -0.014, 19.605], [3.76, 0.247, 17.568], [4.331, 2.265, 20.566], [6.149, 1.226, 22.22], [4.398, 6.525, 24.151], [0.925, 2.577, 20.544], [0.856, 7.718, 20.468], [8.249, 8.183, 20.607], [2.656, 9.012, 22.392], [6.22, 1.731, 19.88], [7.326, 2.659, 18.233], [7.901, 4.085, 24.224], [2.889, 6.746, 18.341], [4.398, 4.083, 24.226], [0.904, 7.895, 22.672], [6.149, 5.233, 23.79], [9.65, 3.752, 22.409], [9.937, 3.457, 17.693], [4.407, 9.321, 24.21], [9.654, -0.03, 23.798], [9.625, 6.608, 19.939], [6.149, 3.753, 22.414], [0.903, 4.085, 24.219], [7.904, 7.892, 22.676], [2.498, 1.256, 20.218], [0.9, 6.525, 24.144], [6.147, 6.48, 22.198], [0.896, -0.156, 20.159], [9.635, 3.297, 19.727], [6.158, 9.01, 22.395], [2.653, 6.485, 22.194], [7.583, 0.272, 16.537], [4.585, 3.999, 16.079], [7.898, 1.267, 24.182], [0.905, 9.322, 24.21], [0.903, 1.266, 24.171], [9.256, 10.037, 20.354], [4.405, 7.892, 22.674], [7.898, 6.525, 24.153], [7.049, 9.399, 17.832], [7.926, 5.437, 20.133], [8.522, 0.754, 13.582], [6.663, 7.318, 18.494], [9.645, 6.481, 22.195], [7.908, 9.322, 24.215], [2.116, 1.458, 18.182], [3.643, 10.164, 19.553], [9.493, 9.238, 18.55], [2.653, 5.233, 23.783], [7.855, 8.06, 16.494], [7.898, 2.639, 22.707], [7.862, 2.607, 20.651], [5.852, 3.879, 17.502], [9.651, 5.233, 23.785], [2.155, 9.225, 17.72], [9.566, 1.249, 19.0], [6.156, -0.029, 23.799], [2.657, 1.228, 22.219], [8.84, 1.823, 17.074], [9.653, 9.01, 22.393], [2.656, -0.029, 23.796], [10.322, 0.604, 16.386], [0.619, -0.054, 18.064], [6.075, 6.229, 20.112], [5.199, 9.417, 17.205], [5.716, 0.802, 14.544], [9.241, 6.448, 17.905], [3.472, 7.543, 15.891], [4.494, 7.598, 20.516], [2.082, 4.388, 17.928], [9.511, 9.189, 15.082], [9.815, 3.043, 13.254], [5.123, 4.815, 13.902], [3.335, 0.083, 15.495], [1.021, 7.671, 12.016], [7.34, 8.077, 10.512], [9.446, 5.031, 15.612], [5.023, 1.78, 18.007], [10.688, 4.979, 19.805], [6.003, 2.583, 10.86], [6.659, 0.429, 11.798]]}, "run_times": ["melt and quench of 2 cells with the learned potential PET-MAD, 64 runs (160 atoms): 2,020 to 5,320 s each on 4 vCPUs (AMD EPYC, Intel Xeon).", "r²SCAN relaxation, 127 runs (160 atoms): 115 to 1,219 s each on 16 vCPUs (AMD EPYC, Intel Xeon).", "HSE06 single point, 4 runs (160 atoms): 393 to 486 s each on 16 vCPUs (AMD EPYC)."]}